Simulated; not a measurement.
{"formula": "CsK2TaPo4", "space_group": "I-42m", "property": "effective masses", "method": {"name": "r²SCAN+rVV10 without spin–orbit coupling or phonons, as the bare bands' conductivity masses, averaged over each edge's carriers at 300 K", "program": "The DFT code and BoltzTraP2 26.3.1", "known_error": "Without spin–orbit coupling, masses in compounds of Tl, Pb, Bi, Po or At can be far off, and in our tests on two lead chalcogenides were about four times the measured ones or more."}, "notes": ["A carrier's mass is the harmonic mean over directions.", "The distance to the next band is the least at one k-point, among the states within 0.1 eV of the edge.", "Spin–orbit coupling on its heavy atoms can change the masses markedly.", "Coordinates of k are in the reciprocal axes of the conventional cell.", "The remaining notes are on the crystal's structure and ground state.", "One compound that might be among its lowest competing phases, Ta₂₁Po₁₃ (structure by analogy, space group P6mm, with 136 atoms in its primitive cell), went uncalculated, so the energy above the hull may be too low.", "Nearly all the compounds of Po from which the hull is built are copies of like elements' compounds, so a missing competing phase is likelier than usual.", "The ground state's two gaps alone don't show whether spin–orbit coupling has inverted the bands.", "Without spin–orbit coupling, the gap in r²SCAN+rVV10 of a compound of Pb, Bi or Po can be far wider than the real one, as it is in PbTe and Bi₂Te₃.", "With spin–orbit coupling a gap in r²SCAN+rVV10 is usually too narrow, unless the bands are inverted, so it needn't be nearer the real one than the gap without."], "values": {"electron_mass_mₑ": 0.84, "electron_masses_by_direction_mₑ": {"in the ab plane": 1.1, "along c": 0.56}, "electron_density_of_states_mass_mₑ": 0.85, "effective_density_of_conduction_states_at_300_K_per_cm3": 2e+19, "conduction_bottom_at": "zone-boundary point k = (0, 0, 1)", "distance_to_the_next_conduction_band_eV": 0.04, "hole_mass_mₑ": 0.69, "hole_masses_by_direction_mₑ": {"in the ab plane": 0.73, "along c": 0.63}, "hole_density_of_states_mass_mₑ": 0.63, "effective_density_of_valence_states_at_300_K_per_cm3": 1.3e+19, "valence_top_at": "zone-boundary point k = (0, 0, 1)", "distance_to_the_next_valence_band_eV": 0.15}, "structure": {"cell": {"a": 8.61, "c": 9.277}, "sites": [["Cs", "2a", 0, 0, 0], ["K", "4c", 0, 0.5, 0], ["Ta", "2b", 0, 0, 0.5], ["Po", "8i", 0.1818, 0.1818, 0.3312]], "relaxed_in": "r²SCAN+rVV10", "starting_structure": "a guess, made by putting other elements into another crystal's structure, with its cell estimated from like compounds, by learned potentials and a fit to DFT's volumes"}, "ground_state": {"method": "r²SCAN+rVV10", "program": "dft", "energy_above_hull_meV_per_atom": 22, "magnetic_order": "none"}, "run_times": {"this_property": ["r²SCAN+rVV10 single point with band energies (8 atoms, 3×3×3 k-mesh, bands at 27 k-points): 54 s on 4 vCPUs (Intel Xeon).", "r²SCAN+rVV10 single point with band energies, 4 runs (8 atoms, 3×3×3 k-mesh): from 26 s (bands at 85 k-points) to 85 s (bands at 320 k-points) on 16 vCPUs (Intel Xeon), summing to 3.7 min.", "BoltzTraP2, band interpolation and Boltzmann transport (8 atoms, 5 bands, 180 irreducible k-points): 3 s on 4 vCPUs (Intel Xeon).", "Together these used 62 vCPU-minutes."]}}